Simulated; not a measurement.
{"formula": "BaCeO3", "space_group": "Pnma", "property": "orbital make-up of the electronic states", "method": {"name": "r²SCAN, with Löwdin's projections of the states", "program": "our DFT code", "known_error": "In our tests on 61 crystals, our DFT code and VASP agreed within 0.05 eV on a centre and 1 point on a share nine times in ten, but another choice of orbitals often changes a share by 10 to 60% of itself, and typically moves a centre by 0.1 eV, or by 0.3 for an early metal's d and 0.7 for a metal's p."}, "notes": ["Our DFT code projects the states on free atoms' orbitals, made orthogonal by Löwdin's method, and our own script averages over energy, so counts and shares are approximate.", "A shell's centre is the mean energy of the middle 80% of its filled states, over all its element's atoms, and its marks are the means around their 10% and 90% points. Its count includes its share of the bonds, so a formally empty shell has one too.", "What a shell has below the lowest energy that is counted, as in the 2s bands of N, O and F, is left out, so its count can be short.", "Energies are from the valence-band top, and states are counted down to −12 eV, or −17 for Ba 5p. A shell may have gaps between its marks, so its centre is a mean and needn't be a level. Weight in a distant band can pull a mark far out, and the centre too.", "The shares of the highest filled and the lowest empty state are means over any states that are degenerate with them. Those within 0.3 eV can differ, since a flatter band nearby can outweigh that state.", "The rest of the states lies in shells that aren't named, such as most elements' outer s, or in no orbital, as between the atoms. Most metals' empty p shells aren't projected on, so their neighbours' counts and shares take in part of that weight.", "The empty d shell of Ba is projected on for the shares, and not for the counts.", "The d shells of Ba and Ce are wide enough to take in part of the neighbours' states, so their weight in the filled states can be too high.", "These states are calculated without spin–orbit coupling, which would split Ba 5p and Ce 4f.", "The remaining notes are on the crystal's structure and ground state.", "The gap in r²SCAN is typically 20 to 30% too narrow, by our tests."], "structure": {"cell": {"a": 6.238, "b": 8.799, "c": 6.249}, "sites": [["Ba", "4c", 0.0228, 0.25, 0.4927], ["Ce", "4a", 0, 0, 0], ["O", "4c", 0.4827, 0.25, 0.5789], ["O", "8d", 0.2215, 0.5427, 0.7224]], "relaxed_in": "r²SCAN", "starting_structure": "a measured one from the Crystallography Open Database"}, "values": {"filled_shells": {"Ba 5p": {"electrons_per_atom": 5.9, "centre_eV": -10.72, "lower_mark_eV": -10.9, "upper_mark_eV": -10.1}, "Ce 5d": {"electrons_per_atom": 1.5, "centre_eV": -2.18, "lower_mark_eV": -4.1, "upper_mark_eV": -1.3}, "Ce 4f": {"electrons_per_atom": 0.9, "centre_eV": -0.91, "lower_mark_eV": -1.9, "upper_mark_eV": -0.2}, "O 2p": {"electrons_per_atom": 4.9, "centre_eV": -1.35, "lower_mark_eV": -2.5, "upper_mark_eV": -0.4}}, "shares_within_0.3_eV_of_the_valence_band_top_percent": {"O 2p": 75, "Ce 4f": 15, "Ba 5d": 1, "Ce 5d": 1, "the rest": 8}, "shares_within_0.3_eV_of_the_conduction_band_bottom_percent": {"Ce 4f": 98, "O 2p": 1, "Ba 5d": 1}, "shares_of_the_highest_filled_state_percent": {"O 2p": 78, "Ce 4f": 10, "Ba 5d": 2, "the rest": 11}, "shares_of_the_lowest_empty_state_percent": {"Ce 4f": 99}}, "ground_state": {"method": "r²SCAN", "program": "our DFT code", "energy_above_hull_meV_per_atom": 0, "magnetic_order": "none"}, "notes_on_the_results": {"notes": ["The highest energy at which Ba 5p holds most of the states is −10.47 eV, and the next band begins 7.35 eV above that."]}, "run_times": {"this_property": ["Our DFT code, r²SCAN single point with density of states, 2 runs (20 atoms, 48 k-points, 567-point k-mesh for the density of states): 35 s each on 16 vCPUs (AMD EPYC).", "Of these, the runs added for the analysis of the shells (methods run: r²SCAN) used 9.3 vCPU-minutes.", "Of these, the runs added for the analysis of the band edges (methods run: r²SCAN) used 9.3 vCPU-minutes.", "A calculation may also rest on runs that weren't added for it."]}}